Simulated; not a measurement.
{"title": "Selective deposition: the packing of a layer of BuSH [butanethiol] on bare NiAl(110)", "series": [{"series": "Selective deposition: a layer of BuSH [butanethiol] on each surface", "what_changes": "the surface"}, {"series": "Selective deposition: a layer of each inhibitor on bare NiAl(110)", "what_changes": "the inhibitor"}], "layer": "a layer of C₄H₉S from BuSH, held by S–Ni bonds", "equation": "BuSH → C₄H₉S* + ½ H₂", "notation": "A star marks what is bound to the surface.", "method": {"slab": "The slab was cut from the bulk crystal, with 4 atomic layers. The lowest 2 are held at the bulk's places. For this record DFT relaxed all but the 32 held atoms of the slab's 64 (Al₃₂Ni₃₂), in a periodic cell of 11.43 by 9.90 Å at 125° (0.92 nm²) that is 27.5 Å high.", "dft": "Plane-wave PAW DFT, with a cutoff of 510 eV (around which the plane waves fade out), a 2×2 mesh of k-points shifted from Γ by 0.5 and 0.5 of a step, Gaussian smearing of 0.2 eV and a dipole correction. Each gas is one molecule in a box, at the same cutoff. Structures were converged on r²SCAN+rVV10's own forces, nearly always to 0.04 eV/Å, and to 0.1 unless a doubt says otherwise, by our optimiser, in which a learned potential only chooses the next point. Each energy is then a single point with a search for lower electronic states, magnetic ones included. The values in optB88-vdW, rev-vdW-DF2 and RPBE are such single points on r²SCAN+rVV10's structures, and not those methods' own minima or saddles. RPBE has no dispersion term, so can put a state that dispersion binds, as it does a large adsorbed molecule, far too high.", "form": "Its form is the product of a first reaction on the clean face: scission of its S–H bond. Our rule on r²SCAN+rVV10's rates picked it as the likeliest to last, of the forms that were calculated. The hydrogen that it leaves on the face is taken to go as H₂, with no barrier calculated. The fragment may well go on to lose more, which this layer leaves out.", "search": "Molecules were added one at a time, from 693 starts in all, which the potential PET-MAD (PET-MAD-S 1.6, learned from r²SCAN without spin), with D3(BJ) added, relaxed and ranked. The molecules could change their sites, and evenly spaced starts were tried too. The best were also annealed from 450 K with a second learned potential. At each listed coverage DFT took a few steps from the best few of each search, and relaxed the lowest. A lower packing may exist.", "lower_forms": "In r²SCAN+rVV10, the search for a precursor's reactions on this layer found the layer with a hole 0.24 eV lower. DFT relaxed each such form, in which molecules or protons have moved. The energies below are the lowest forms', but the structures, their other properties and the run times are the first search's. RPBE wasn't run on all those forms, so some energies lack it."}, "known_errors": ["This method's transition states missed our check against measurements: r²SCAN+rVV10 put 18 of 19, mostly of small molecules on silicon and metals, lower against the gas than experiments do, and was off by 0.38 eV on average (76% of their mean size, or 3.7 decades in a rate at 250 °C), and rev-vdW-DF2 by 0.30 eV (59%). A second check judged r²SCAN+rVV10's mean errors by pass marks that we fixed beforehand. Its measurements are mostly of small molecules, and its desorptions mostly of weakly bound ones, near 200 K. The 55 free-energy barriers to desorption from metals were 22% off, mostly too high, which passes, but is no better than guessing one value for all (rev-vdW-DF2 was 30% off, mostly too low, and misses). Without Au and Ag r²SCAN+rVV10's error is 32%, which would miss. The 31 on bare oxides and graphite were 18% off, which passes (rev-vdW-DF2 was 29% off, and misses). The 20 prefactors of desorption were 1.5 decades off, mostly too high, which only just passes, but is no better than guessing one value for all. The 16 free-energy barriers to a first reaction on metals were 26% off, mostly too low, which misses (rev-vdW-DF2 was 26% off, mostly too low, and misses). The 14 free-energy barriers to a layer's decomposition on metals were 51% off, mostly too high, which misses, and is no better than guessing one value for all (rev-vdW-DF2 was 50% off, and misses). The worst was four times too high, in a perfect layer that left its fragments no free site, and 3 more layers gave no value. The 10 chances that a precursor reacts at a collision were 4.2 decades off, too high in 8, which misses, and is no better than guessing one value for all (rev-vdW-DF2 was 4.0 decades off, too high in 8, and misses). About half of those references are our estimates from the dose that saturates a face, whereas the calculation is for its best site. The 12 chances that H₂ or CH₄ reacts at a collision with a metal were 1.6 decades off, too high in 12, which passes (rev-vdW-DF2 was 1.0 decades off, too high in 10, and passes). The 43 full layers' densities were 27% off, which misses. On metals the outcome was right for 42 of 43 molecules that react on heating, and 18 of 27 that leave whole, which misses. Another 5 of its slowest cases hadn't ended. No rate was checked for a precursor of Mo, Ru or Hf, on a native oxide, or for any precursor on a layer.", "Of 30 random early layers that were searched again, twice as hard and from another seed, 28 (nine on conductors) were compared in r²SCAN+rVV10, as the other two had since been given another form. The full layer's count changed in 10 (36%), by one molecule in seven and by two in three, so its density is rough. At the same coverage the mean energy of adding moved by 0.05 eV on average (4% of its mean size), either way. The first molecule's moved by over 0.1 eV in five, and by 0.69 eV (32%) at most.", "Every molecule takes one form, that of the first on the clean face, and counts only if it lies about as close to the face as that. Later reactions, such as further bonds to the face or cross-links, are left out, as are the barriers to adding each molecule. The cell holds a whole number of molecules, so the density comes in steps of 1.08 per nm². A real layer has disorder and gaps that so small a cell can't show.", "Energies are electronic ones, extrapolated to no smearing, with no zero-point, thermal or entropy terms and no spin–orbit coupling. They hold for this slab and coverage, and the slab's size wasn't varied for this case.", "These are calculated steps on ideal slabs, and no forecast of whether or where a film grows, even where the methods agree. A rule that we built on such steps called 22 of 50 published cases of selective deposition rightly (44%), where always saying “no selectivity” gets 25."], "coverages": {"about": "An energy of adding is the equation's, for each molecule that was added since the row before, and is negative where that is favourable. Heights are those of each molecule's top atom above the clean face's four highest heavy atoms. The hidden share and the widest opening (a circle's diameter) are of the molecules' van der Waals spheres, seen from straight above. The spacing is the mean distance to the nearest molecule's foot. Charges are Bader's, for each molecule's largest fragment. All but the energies are r²SCAN+rVV10's.", "in_order": [{"molecules": 0, "per_nm2": 0.0, "dipole_e_Å": 0.08, "work_function_eV": 4.85}, {"molecules": 1, "per_nm2": 1.1, "energy_of_adding_eV": {"r²SCAN+rVV10": -1.53, "rev-vdW-DF2": -1.3, "optB88-vdW": -1.29, "RPBE": -0.28}, "bonds_to_the_face": {"S–Ni": {"for_each_molecule": 2.0, "mean_Å": 2.21}, "S–Al": {"for_each_molecule": 2.0, "mean_Å": 2.45}}, "heights_Å": [4.9], "spacing_Å": 9.9, "hidden_share": 0.32, "widest_opening_Å": 5.7, "charge_e": -0.81, "dipole_e_Å": 0.6, "work_function_eV": 3.85}, {"molecules": 2, "per_nm2": 2.2, "bonds_to_the_face": {"S–Ni": {"for_each_molecule": 1.5, "mean_Å": 2.24}, "S–Al": {"for_each_molecule": 1.5, "mean_Å": 2.44}}, "heights_Å": [4.9, 5.1], "spacing_Å": 3.7, "hidden_share": 0.67, "widest_opening_Å": 4.0, "charge_e": -0.73, "dipole_e_Å": 0.71, "work_function_eV": 3.62}, {"molecules": 3, "per_nm2": 3.2, "bonds_to_the_face": {"S–Ni": {"for_each_molecule": 1.3, "mean_Å": 2.26}, "S–Al": {"for_each_molecule": 1.3, "mean_Å": 2.44}}, "heights_Å": [5.1, 5.2, 5.4], "spacing_Å": 3.8, "hidden_share": 0.96, "widest_opening_Å": 0.6, "charge_e": -0.7, "dipole_e_Å": 0.8, "work_function_eV": 3.45}, {"molecules": 4, "per_nm2": 4.3, "bonds_to_the_face": {"S–Ni": {"for_each_molecule": 1.2, "mean_Å": 2.27}, "S–Al": {"for_each_molecule": 1.2, "mean_Å": 2.45}}, "heights_Å": [5.9, 7.1, 7.2, 7.4], "spacing_Å": 3.9, "hidden_share": 0.93, "widest_opening_Å": 1.7, "charge_e": -0.68, "dipole_e_Å": 0.9, "work_function_eV": 3.28}, {"molecules": 5, "per_nm2": 5.4, "bonds_to_the_face": {"S–Ni": {"for_each_molecule": 1.2, "mean_Å": 2.25}, "S–Al": {"for_each_molecule": 1.6, "mean_Å": 2.45}}, "heights_Å": [6.2, 7.6, 7.7, 7.7, 7.8], "spacing_Å": 3.5, "hidden_share": 0.98, "widest_opening_Å": 0.4, "charge_e": -0.72, "dipole_e_Å": 1.17, "work_function_eV": 2.73}, {"molecules": 6, "per_nm2": 6.5, "is": "the full layer", "bonds_to_the_face": {"S–Ni": {"for_each_molecule": 1.3, "mean_Å": 2.26}, "S–Al": {"for_each_molecule": 1.7, "mean_Å": 2.51}}, "heights_Å": [7.5, 7.5, 7.5, 7.5, 7.6, 7.6], "spacing_Å": 3.5, "hidden_share": 1.0, "widest_opening_Å": 0.0, "charge_e": -0.69, "dipole_e_Å": 1.22, "work_function_eV": 2.62}, {"molecules": 7, "per_nm2": 7.6, "is": "one more than the full layer", "bonds_to_the_face": {"S–Ni": {"for_each_molecule": 1.3, "mean_Å": 2.31}, "S–Al": {"for_each_molecule": 1.6, "mean_Å": 2.48}}, "heights_Å": [7.8, 7.8, 7.9, 7.9, 8.0, 8.0, 8.0], "spacing_Å": 3.3, "hidden_share": 1.0, "widest_opening_Å": 0.0, "charge_e": -0.7, "dipole_e_Å": 1.23, "work_function_eV": 2.62}]}, "full_layer": {"criterion": "By our own criterion the layer is full once further molecules would each gain over 0.9 eV less than the first, on average. That is, roughly and within bounds of our own, how much more weakly a molecule could bind and still be taken up and stay at 200 °C.", "molecules": 6, "per_nm2": 6.5, "count_by_each_method_among_the_listed_coverages": {"r²SCAN+rVV10": 6, "rev-vdW-DF2": 6, "optB88-vdW": 6, "RPBE": 4}}, "values": [{"quantity": "the energy of adding the first molecule", "eV": {"r²SCAN+rVV10": -1.53, "rev-vdW-DF2": -1.3, "optB88-vdW": -1.29, "RPBE": -0.28}, "agreement": "The slab's 3 methods with dispersion agree on the sign, and span 0.24 eV, or 16% of r²SCAN+rVV10's value. RPBE, without dispersion, has the same sign as r²SCAN+rVV10."}, {"quantity": "the mean energy of adding a molecule, up to the full layer", "eV": {"r²SCAN+rVV10": -1.33, "rev-vdW-DF2": -1.16, "optB88-vdW": -1.28, "RPBE": 0.35}, "agreement": "The slab's 3 methods with dispersion agree on the sign, and span 0.17 eV, or 13% of r²SCAN+rVV10's value. RPBE, without dispersion, has the opposite sign to r²SCAN+rVV10."}], "notes": ["On a 3×3 mesh of k-points, r²SCAN+rVV10 moves the first molecule's energy by -0.09 eV (6%).", "On a 3×3 mesh of k-points, r²SCAN+rVV10 moves the full layer's mean energy by -0.03 eV (2%)."], "structure": {"about": "The full layer as r²SCAN+rVV10 relaxed it, in Å, without the hydrogens on carbon. The vacuum lies along +z.", "cell_in_the_plane": [[11.43, 0.0], [-5.71, 8.08]], "molecules": ["C 2.42 4.50 18.95; C 1.95 3.75 17.71; C 1.67 4.68 16.53; C 1.23 3.92 15.29; S 0.47 5.01 14.01", "C -0.44 8.54 18.95; C -0.91 7.79 17.71; C -1.19 8.72 16.53; C -1.63 7.96 15.29; S -2.38 9.05 14.01", "C 6.24 4.61 18.81; C 5.76 3.82 17.60; C 5.43 4.64 16.35; C 4.92 3.70 15.28; S 4.32 4.51 13.72", "C 9.10 0.57 18.81; C 8.62 -0.23 17.60; C 8.29 0.60 16.35; C 7.77 -0.34 15.28; S 7.18 0.47 13.72", "C -1.43 4.39 18.91; C -1.91 3.73 17.62; C -2.19 4.71 16.50; C -2.58 4.02 15.21; S -2.89 5.26 13.88", "C 1.43 0.35 18.91; C 0.95 -0.32 17.62; C 0.67 0.67 16.50; C 0.28 -0.02 15.21; S -0.04 1.22 13.88"], "atoms_of_the_face_that_they_are_bonded_to": "Ni 2.96 3.95 11.96; Ni 5.82 -0.09 11.96; Ni 5.63 4.04 11.96; Ni 8.48 0.00 11.96; Ni -2.91 4.09 11.97; Ni -0.06 0.05 11.97; Ni 0.06 4.02 12.01; Ni -2.80 8.06 12.01; Al 4.30 6.21 12.06; Al 7.15 2.17 12.06; Al -4.36 6.13 12.05; Al -1.50 2.08 12.05; Al -1.41 6.05 12.10; Al 1.44 2.01 12.10; Al 1.52 5.99 12.14; Al 4.37 1.94 12.14"}, "run_times": ["search for a layer's packing with the learned potential PET-MAD and D3(BJ), 7 runs (78 to 162 atoms): 284 to 612 s each on 32 vCPUs (AMD EPYC, Intel Xeon).", "r²SCAN+rVV10 relaxation, with the learned potential PET-MAD choosing the steps, 3 runs (64 to 134 atoms): 63 to 227 s each on 16 vCPUs (AMD EPYC, Intel Xeon).", "r²SCAN+rVV10 single point, with a search for lower electronic states, 13 runs (64 to 162 atoms): 272 to 1,348 s each on 16 vCPUs (AMD EPYC, Intel Xeon).", "anneals by molecular dynamics, and relaxations with a learned potential, and not DFT, 7 runs (78 to 162 atoms): 47 to 126 s each on one shared H100.", "r²SCAN+rVV10 start of a relaxation, with the learned potential PET-MAD choosing the steps, 35 runs (78 to 162 atoms): 56 to 272 s each on 16 vCPUs (AMD EPYC, Intel Xeon).", "r²SCAN+rVV10 relaxation of a molecule in the DFT code, with the learned potential PET-MAD choosing the steps, 2 runs (2 to 15 atoms): 13 to 36 s each on 8 vCPUs (AMD EPYC).", "r²SCAN+rVV10 single point of a molecule in the DFT code, with a search for lower electronic states, 2 runs (2 to 15 atoms): 14 to 39 s each on 8 vCPUs (AMD EPYC).", "search for a layer's weakest molecule with the learned potential PET-MAD and D3(BJ) (148 atoms): 99 s on 16 vCPUs (Intel Xeon).", "rev-vdW-DF2 single point, with a search for lower electronic states, 9 runs (64 to 162 atoms): 135 to 403 s each on 16 vCPUs (AMD EPYC, Intel Xeon).", "optB88-vdW single point, with a search for lower electronic states, 9 runs (64 to 162 atoms): 145 to 645 s each on 16 vCPUs (AMD EPYC, Intel Xeon).", "RPBE single point, with a search for lower electronic states, 9 runs (64 to 162 atoms): 110 to 270 s each on 16 vCPUs (AMD EPYC, Intel Xeon).", "rev-vdW-DF2 single point of a molecule in the DFT code, with a search for lower electronic states, 2 runs (2 to 15 atoms): 14 to 28 s each on 8 vCPUs (AMD EPYC).", "optB88-vdW single point of a molecule in the DFT code, with a search for lower electronic states, 2 runs (2 to 15 atoms): 14 to 29 s each on 8 vCPUs (AMD EPYC).", "RPBE single point of a molecule in the DFT code, with a search for lower electronic states, 2 runs (2 to 15 atoms): 7 to 17 s each on 8 vCPUs (AMD EPYC)."]}